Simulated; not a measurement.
{"formula": "SrTcO3", "space_group": "Pnma", "property": "lattice thermal conductivity", "of": {"temperature_K": 600}, "method": {"name": "the phonons' Boltzmann equation with three-phonon, four-phonon and isotope scattering but none by spins, and wave-like tunnelling between branches, on forces from r²SCAN", "program": "The DFT code, phono3py 4.13 and FourPhonon 1.3, with our own scripts for the force constants", "known_error": "In our test of r²SCAN near 300 K on 7 crystals with such strongly damped phonons, it was typically a factor of 1.4 from the measured value, and mostly too low. None of those was a metal or a magnet, or held hydrogen."}, "notes": ["The crystal is taken as perfectly ordered, and any mixing of its elements on one kind of site, as in a solid solution, would usually lower the conductivity, and greatly if their masses differ widely.", "The conductivity is a mean over directions, for the perfect lattice as it is at 0 K, whether or not that survives to this temperature.", "The force constants were fitted to the forces in 70 randomly displaced supercells, with Born charges found by perturbation theory with PBEsol+U, on the crystal as relaxed in that, with a U of 3.5 eV on Tc.", "The forces are those of the antiferromagnetic state that was calculated, at 0 K. Heat that the spins carry is left out, and so is their scattering of phonons. That scattering would lower the lattice's part, above all where the spins are disordered. In our test at 300 K, MnF₂, MnO and MnTe, and NiO and Fe₂O₃ with a U, came out at 0.7 to 1.4 times their measured conductivities, but Cr₂O₃ at 3.4 times.", "The strongest bonds set the cubic forces' share, which says little of a loosely held atom.", "The carriers' medians are weighted by the heat that each mode carries, and that of the free path needn't be the product of the other two. These medians follow whichever modes still carry the heat, so more scattering can raise them.", "Branches are counted from the lowest at each wavevector.", "The phonons' mesh has 405 wavevectors, and a listed mode's share of the heat is that of all its equivalent wavevectors together. The modes nearest Γ also stand for the longer waves that the mesh misses, so their shares, and those of the lowest frequencies, depend on the mesh. The four-phonon rates are sampled at random, so the lifetime and share of a mode that is scattered mostly that way can be far off.", "Tunnelling between branches is in the conductivity, and is left out of the shares of the heat and of the medians.", "An element's sites are numbered in the order in which the structure lists them.", "The heat capacity and the diffusivity too are the vibrations' alone.", "Tc is taken as one isotope, and the defects that radioactive decay leaves in a real crystal, which lower its conductivity, are left out.", "Wavevectors q are in the reciprocal axes of the conventional cell.", "The remaining notes are on the crystal's structure and ground state.", "r²SCAN can choose the wrong magnetic order, or give one to a crystal that really has none."], "caution": "Some of these results are doubtful; see the notes after them.", "structure": {"cell": {"a": 5.58, "b": 7.903, "c": 5.611}, "sites": [["Sr", "4c", 0.0148, 0.25, 0.4976], ["Tc", "4a", 0, 0, 0], ["O", "4c", 0.4962, 0.25, 0.5498], ["O", "8d", 0.2283, 0.5258, 0.7284]], "relaxed_in": "r²SCAN", "starting_structure": "a calculated one from the Materials Project"}, "values": {"conductivity_W_per_m_K": 2.7, "conductivity_by_axis_W_per_m_K": {"a": 2.9, "b": 2.5, "c": 2.8}, "isotopically_pure_conductivity_W_per_m_K": 2.7, "conductivity_in_100_nm_grains_W_per_m_K": 2.4, "conductivity_by_axis_within_one_100_nm_grain_W_per_m_K": {"a": 2.6, "b": 2.3, "c": 2.5}, "frequency_below_which_heat_is_carried_in_100_nm_grains_cm-1": {"50%": 148, "90%": 600}, "percent_of_heat_by_the_lowest_three_branches_in_100_nm_grains": 44, "lattice_thermal_diffusivity_mm2_per_s": 0.87, "isochoric_heat_capacity_MJ_per_m3_K": 3.14, "heat_carriers": {"median_free_path_nm": 3.4, "median_speed_km_per_s": 3.3, "median_lifetime_ps": 1.6, "percent_of_heat_capacity_that_carries_half_the_heat": 2.2}, "frequency_below_which_heat_is_carried_cm-1": {"50%": 88, "90%": 581}, "percent_of_heat_by_frequency_cm-1": {"0 to 100": 53, "100 to 200": 16, "200 to 300": 12, "300 to 400": 4, "400 to 500": 1, "500 to 600": 5, "600 to 700": 8}, "percent_of_heat_by_branch": {"1": 18, "2": 20, "3": 12, "4": 1, "5": 1, "6": 1, "7 to 60": 46}, "modes_that_carry_the_most_heat": [{"branch": 3, "at": "q = (1/9, 0, 0)", "equivalent_wavevectors": 2, "frequency_cm-1": 45, "speed_km_per_s": 6.6, "lifetime_ps": 14, "percent_of_heat": 4.0}, {"branch": 2, "at": "q = (0, 0, 1/9)", "equivalent_wavevectors": 2, "frequency_cm-1": 25, "speed_km_per_s": 3.7, "lifetime_ps": 27, "percent_of_heat": 2.4}, {"branch": 2, "at": "q = (0, 1/5, 0)", "equivalent_wavevectors": 2, "frequency_cm-1": 31, "speed_km_per_s": 3.5, "lifetime_ps": 20, "percent_of_heat": 2.2}, {"branch": 2, "at": "q = (1/9, 0, 1/9)", "equivalent_wavevectors": 4, "frequency_cm-1": 34, "speed_km_per_s": 3.6, "lifetime_ps": 15, "percent_of_heat": 2.2}, {"branch": 3, "at": "q = (0, 1/5, 1/9)", "equivalent_wavevectors": 4, "frequency_cm-1": 72, "speed_km_per_s": 6.3, "lifetime_ps": 4.0, "percent_of_heat": 2.2}, {"branch": 3, "at": "q = (0, 0, 1/9)", "equivalent_wavevectors": 2, "frequency_cm-1": 43, "speed_km_per_s": 6.3, "lifetime_ps": 8.1, "percent_of_heat": 2.1}, {"branch": 1, "at": "q = (1/9, 0, 1/9)", "equivalent_wavevectors": 4, "frequency_cm-1": 31, "speed_km_per_s": 3.3, "lifetime_ps": 15, "percent_of_heat": 2.0}, {"branch": 1, "at": "q = (1/9, 1/5, 1/9)", "equivalent_wavevectors": 8, "frequency_cm-1": 43, "speed_km_per_s": 3.3, "lifetime_ps": 7.4, "percent_of_heat": 1.9}], "heat_capacity_weighted_anharmonic_linewidth_percent_of_frequency": 5.2, "cubic_forces_at_classical_thermal_displacements_percent_of_harmonic": 21, "four_phonon_percent_of_heat_carrying_phonons_scattering": 18, "tunnelling_percent_of_conductivity": 23}, "ground_state": {"method": "r²SCAN", "program": "dft", "energy_above_hull_meV_per_atom": 0, "magnetic_order": "antiferromagnetic"}, "notes_on_the_results": {"notes": ["The conductivity would be 18% higher without four-phonon scattering, and 1% lower in the relaxation-time approximation.", "Our own correction for the longest sound waves, which phono3py's mesh samples poorly, gives 8% of the conductivity.", "The grains' walls are taken to scatter every phonon. The conductivity in grains includes 0.63 W/(m K) of tunnelling, which was calculated again with the walls' scattering added to the modes' widths. The values by axis within one grain include tunnelling.", "Tunnelling isn't calculated again for the mean values without four-phonon scattering and with one isotope of each element, but is held at 0.63 W/(m K).", "By the fitted force constants, the lowest optical mode at Γ is 76 cm⁻¹, with 59% of its kinetic energy on Sr and 41% on O (40% on O2); and the lowest mode of the waves that double the cell, at q = (0, 1/2, 0), is 62 cm⁻¹, moving the atoms mostly along a, with 52% of its kinetic energy on Sr, 30% on O (28% on O2) and 18% on Tc. A mode can be low because its atoms are heavy, so these shares needn't show which atom is held most loosely.", "At 600 K its phonons are strongly damped. Heat then also shifts their frequencies, which is left out, and can change the value by a third or more.", "A separate calculation of its harmonic spectrum, by frozen waves, found no imaginary mode at its own wavevectors.", "The remaining notes are on the crystal's structure and ground state.", "Without a U, the gap in r²SCAN of a compound with moments on an open d shell can be several times too narrow."]}, "run_times": {"this_property": ["Drawing of randomly displaced supercells: 2 s on 4 vCPUs (AMD EPYC).", "r²SCAN single point, 74 runs (spin-polarised): from 16 s (60 atoms, 6 k-points) to 72 s (100 atoms, 12 k-points) on 16 vCPUs, summing to 42 min.", "PBEsol+U single point (20 atoms, 36 k-points, spin-polarised): 15 s on 4 vCPUs (AMD EPYC).", "PBEsol+U single point (20 atoms, 150 k-points, spin-polarised): 15 s on 16 vCPUs (AMD EPYC).", "PBEsol+U relaxation (20 atoms, 36 k-points, spin-polarised, 5 steps): 14 s on 16 vCPUs (AMD EPYC).", "PBEsol+U single point with band energies, 3 runs (20 atoms, 150 k-points, spin-polarised): from 21 s (bands at 38 k-points) to 25 s (bands at 97 k-points) on 16 vCPUs (AMD EPYC), summing to 70 s.", "PBEsol+U DFPT permittivity and Born charges with their ground state (20 atoms, 72 k-points, further k-points of its own for the field's response, spin-polarised): 84 s on 16 vCPUs (AMD EPYC).", "phono3py and FourPhonon, phonon Boltzmann transport with three-phonon scattering and randomly sampled four-phonon processes, after a fit of force constants to given forces (20 atoms, 405 three-phonon q-points): 4.8 min on 16 vCPUs (AMD EPYC).", "Together these used 13 vCPU-hours."]}}